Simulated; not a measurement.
{"material": "amorphous Si₇₆La₁₈Al₆ oxynitride with 59% N", "nominal_atomic_percent": {"Al": 2.45, "La": 7.34, "N": 34.94, "O": 24.28, "Si": 31.0}, "how_its_cells_were_made": "The learned potential PET-MAD-S 1.6 cooled 6 melts of about 102 atoms (starting temperature 3400 to 3800 K) at 74 to 83 K/ps, with its pressure corrected to DFT's, to 45% of their starting temperature, and then to 300 K in a few ps. VASP, in r²SCAN+rVV10 without spin, then relaxed each glass's atoms and volume at 0 K. Springs kept the hot anions from pairing. So fast a quench leaves more disorder than a real glass has, and the composition may really crystallise or unmix.", "cell": "Number 6 of 6. One cell's values scatter about the glass's.", "atoms_in_the_cell": {"Al": 2, "La": 8, "N": 36, "O": 25, "Si": 32}, "structure": {"method": "A learned potential's quench, last relaxed in r²SCAN+rVV10 by our DFT code.", "cubic_cell_side_angstrom": 10.911, "positions_angstrom": {"Al": [[9.41, 2.57, 3.48], [0.21, 9.32, 4.77]], "La": [[4.9, 5.22, 6.84], [3.87, 1.61, 3.96], [0.23, 6.17, 6.17], [6.4, 9.67, 10.25], [8.21, 7.79, 4.13], [5.78, 1.36, 7.73], [3.42, 7.3, 1.35], [10.62, 0.5, 10.68]], "N": [[7.35, 3.62, 8.9], [8.67, 6.29, 8.83], [10.28, 4.81, 10.86], [0.91, 5.25, 3.98], [1.42, 9.13, 6.25], [3.56, 2.39, 1.06], [10.53, 0.13, 6.81], [8.04, 5.65, 0.57], [1.6, 0.4, 1.25], [10.26, 9.67, 1.75], [2.37, 5.26, 6.96], [5.74, 7.23, 10.74], [5.49, 4.47, 0.53], [1.25, 9.72, 9.12], [1.8, 2.66, 3.07], [9.76, 4.0, 2.45], [9.07, 5.57, 4.6], [9.97, 6.89, 2.42], [1.3, 4.25, 9.16], [2.42, 4.98, 0.67], [1.0, 2.76, 6.98], [6.09, 8.46, 5.36], [3.99, 5.78, 9.02], [1.48, 8.42, 1.38], [9.4, 10.18, 4.38], [8.04, 2.9, 0.31], [5.38, 0.17, 1.04], [10.07, 2.27, 9.17], [7.85, 3.05, 4.36], [6.14, 0.88, 3.64], [10.39, 7.57, 10.66], [4.07, 7.11, 4.01], [7.71, 0.93, 6.1], [3.89, 8.68, 9.7], [10.43, 8.27, 8.01], [3.87, 4.63, 2.87]], "O": [[3.64, 0.45, 9.88], [1.57, 6.91, 9.02], [10.32, 7.85, 5.04], [8.35, 8.91, 9.55], [7.63, 9.95, 2.22], [9.81, 4.32, 7.56], [6.06, 9.94, 7.84], [9.35, 1.18, 2.39], [2.06, 0.79, 5.64], [5.67, 7.4, 7.91], [3.35, 10.49, 7.56], [7.76, 0.88, 9.4], [0.87, 2.7, 0.43], [6.02, 6.36, 2.32], [1.34, 9.99, 3.65], [5.47, 2.19, 10.13], [2.94, 3.63, 5.1], [6.16, 5.25, 4.59], [5.19, 9.27, 2.91], [3.82, 3.03, 7.48], [3.81, 9.88, 4.98], [7.46, 4.92, 6.62], [5.52, 2.4, 5.62], [10.27, 1.73, 4.99], [7.98, 8.22, 6.98]], "Si": [[1.9, 2.02, 1.54], [0.58, 1.41, 6.09], [4.47, 1.25, 0.17], [8.44, 2.32, 9.57], [1.03, 4.3, 10.85], [8.79, 7.96, 8.36], [0.4, 9.64, 7.51], [7.73, 4.62, 4.95], [3.83, 4.12, 1.17], [6.38, 5.99, 0.74], [3.05, 9.98, 9.13], [0.07, 3.38, 8.32], [9.19, 0.39, 5.67], [2.38, 5.52, 8.65], [6.86, 1.77, 4.87], [0.53, 8.06, 9.42], [4.74, 7.24, 9.35], [6.09, 10.62, 2.48], [10.25, 5.45, 3.27], [9.01, 4.2, 0.97], [9.13, 10.53, 2.72], [6.5, 3.43, 10.54], [1.12, 9.94, 2.06], [10.71, 7.96, 1.41], [6.36, 8.62, 6.97], [4.77, 8.61, 4.37], [5.01, 5.8, 3.51], [8.29, 4.81, 8.03], [2.69, 10.19, 6.1], [9.34, 6.19, 10.46], [2.18, 4.2, 3.66], [2.51, 3.58, 6.72]]}}, "density": {"method": "The volume that VASP's r²SCAN+rVV10 gave after the learned potential's quench.", "known_error": "It was 4% from the measured density (root mean square) in 45 oxide glasses and dense films.", "g_per_cm3": 3.79}, "thermal_conductivity": {"method": "Calculated by the harmonic theory of Allen and Feldman, in r²SCAN+rVV10 without spin, by our plane-wave PAW DFT code. That relaxed the cell's atoms again at its volume, to 0.003 eV/Å, and found its force constants by perturbation theory, at 500 eV and Γ. They were interpolated to 4×4×4 wavevectors, with the long-ranged forces of the Born charges. A mode's diffusivity sums its couplings to the others by the heat flux, and we gave that sum's delta function a Gaussian's standard deviation of 1.5 meV, which is four spacings of the lower half of the modes. The modes have Bose–Einstein statistics, and the structure is frozen at every temperature. Anharmonicity, the long free paths of sound waves, any electrons' heat and a film's interfaces are left out.", "known_error": "It usually reads low, and it failed its check on films. For about 55 bulk oxide glasses at room temperature, it gave a median 0.8 of the measured value, and 0.65 to 1.1 for eight in ten. About a quarter of those were measured as diffusivities, which we multiplied by our own heat capacities. For 19 oxide and nitride films the median was 0.8 too, but that range was 0.5 to 1.6, and it predicted the changes between one laboratory's films no better than assuming none. In–Zn and In–Ga–Zn oxides read 0.45 to 0.75, and no oxide of Hf or Zr could be checked. Other temperatures are nearly unchecked, and the cold values can be much lower still, as Si₃N₄'s was at 100 K.", "at_300_k_w_per_m_k": 0.973, "along_x_y_and_z_at_300_k_w_per_m_k": [0.987, 0.954, 0.98], "by_temperature_w_per_m_k": {"100 K": 0.395, "150 K": 0.605, "200 K": 0.765, "250 K": 0.884, "300 K": 0.973, "400 K": 1.09, "500 K": 1.17, "600 K": 1.21}}, "dielectric_response": {"method": "Perturbation theory in r²SCAN+rVV10 by our DFT code, on a shifted 2×2×2 mesh, with the ions' part from the harmonic modes at Γ. One soft mode can dominate that part in a cell.", "known_error": "These weren't themselves checked against measurements. In 356 oxide cells both constants were a median 2% above those of a method in VASP, whose static constant erred by about 25% against measured oxides. That one was 1.6 to 1.8 times too high for five of nine films with much La or Zr, and only 0.4 to 0.6 of the four highest measured constants, those of Nb₂O₅, SrTa₂O₆, LaLuO₃ and a bismuth borate.", "electronic_dielectric_constant": 3.8, "static_dielectric_constant": 13.9, "mean_born_charges_e": {"Al": 2.87, "La": 4.08, "N": -2.46, "O": -2.13, "Si": 3.23}}, "run_times": ["r²SCAN+rVV10 relaxation, perturbation theory with a field and Allen–Feldman sums in our DFT code (103 atoms): 394 s on 16 vCPUs (AMD EPYC)."]}